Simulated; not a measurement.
{"material": "HfSi on diamond(111)", "family": "contacts to diamond", "design": {"semiconductor": "diamond", "face": "(111)", "contact": "HfSi", "termination": null}, "name": "HfSi on diamond(111)", "semiconductor": "diamond", "semiconductor_face": "(111)", "contact": "HfSi", "contact_structure": "FeB type", "contact_space_group": "Pnma", "spin": "none, so any magnetic order is left out", "terminating_element": null, "segregated_element": null, "method": "Periodic cells of alternating semiconductor and contact, each with two interfaces and its own orientation of the contact, which takes the strain. The learned potential PET-MAD chose each cell's endings and arrangement. Our DFT code then relaxed all but the semiconductor's middle in r²SCAN (PAW, 480 eV). A barrier joins r²SCAN's Fermi level to the bulk's HSE06 band edges through the electrostatic potential in that middle, with spin–orbit coupling in the valence edge. It and the interface energy are means of the cell's two interfaces. The interface energy is against the bulk semiconductor and the strained contact, whose strain energy is the learned potential's, at the chemical potentials given, which are in the middle of any range that is left free, and against the pure element for any added atoms. That with no reservoir has each cell at the potentials that favour it least, of those that the two crystals allow. A relaxation has settled once its forces are under 0.12 eV/Å and the next step promises under 0.03 eV, or once they are under 0.35 eV/Å and two steps have gained under 0.03 eV.", "check_against_measurements": {"summary": "This method failed its comparison with measurements on such contacts. Against published hole barriers of 38 contacts on bare or terminated diamond, it was 0.62 eV off (root mean square), and 0.31 eV too high on average. The difference between two contacts or terminations was 0.66 eV off, which ties with the 0.67 eV of predicting none. Compounds and interface energies are unchecked. That comparison came before terminated faces were made to keep their order, and a rerun of most of those cases was no better. The calculated gap is 5.30 eV, against a measured 5.47 (as quoted by Baumann and Nemanich, Journal of Applied Physics 83, 2072, 1998). So these values are this method's, and aren't known to be a real contact's.", "properties": {}}, "notes": ["with one cell, the barrier is that of the arrangement found, and another search could give a different one", "every interface is clean and at 0 K; the search lets the outer 3 to 4 Å of each crystal mix, which for a reactive metal can take up most or all of the contact, as that may be only 11 Å thick", "the search is short and can miss the lowest arrangement, and the barriers have no image lowering or band bending", "the k-mesh is shifted to leave out the zone's centre, so states at a band's very edge aren't sampled; a negative barrier means that the Fermi level lies in the band, and its size is rough", "VASP supplied the band edges' small steps from the k-mesh to the true extrema, and the spin–orbit shift"], "electron_barrier_eV": 4.14, "hole_barrier_eV": 1.15, "hse06_band_gap_eV": 5.3, "interface_energy_J_per_m2": 3.86, "interface_energy_with_no_reservoir_J_per_m2": 4.14, "values_are": "means over the cells", "cells_without_a_result": 0, "barrier_standard_error_eV": 0.14, "barrier_standard_error_is": "from the 0.14 eV by which such a contact's cells usually scatter", "chemical_potentials_against_the_elements_eV": {"C": 0.0, "Hf": -0.86, "Si": -0.86}, "cells": [{"contact_face": "(001)", "contact_strains_percent": [0.1, -4.7], "area_angstrom2": 49.4, "formula": "C182Hf20Si18", "electron_barrier_eV": 4.14, "hole_barrier_eV": 1.15, "interface_energy_J_per_m2": 3.86, "rough_electron_barriers_at_the_semiconductors_upper_and_lower_faces_from_the_field_in_its_middle_eV": [4.25, 4.04], "k_mesh": [4, 4, 1], "largest_force_eV_per_angstrom": 0.283, "relaxation_settled": true, "thickest_mixed_layer_angstrom": 0.0, "contact_atoms": 38, "contact_atoms_over_3.6_angstrom_from_the_semiconductors": 23, "structure_from_the_learned_potential": {"lattice_angstrom": [[7.553, 0.0, 0.0], [-3.777, 6.541, 0.0], [0.012, 1.266, 34.127]], "species": ["Si", "Si", "Hf", "Hf", "Si", "Hf", "Hf", "Si", "Hf", "Hf", "Si", "Si", "C", "C", "C", "C", "C", "C", "C", "C", "C", "C", "C", "C", "C", "C", "C", "C", "C", "C", "C", "C", "C", "C", "C", "C", "C", "C", "C", "C", "C", "C", "C", "C", "C", "C", "C", "C", "C", "C", "C", "C", "C", "C", "C", "C", "C", "C", "C", "C", "C", "C", "C", "C", "C", "C", "C", "C", "C", "C", "C", "C", "C", "C", "C", "C", "C", "C", "C", "C", "C", "C", "C", "C", "C", "C", "C", "C", "C", "C", "C", "C", "C", "C", "C", "C", "C", "C", "C", "C", "C", "C", "C", "C", "C", "C", "C", "C", "C", "C", "C", "C", "C", "C", "C", "C", "C", "C", "C", "C", "C", "C", "C", "C", "C", "C", "C", "C", "C", "C", "C", "C", "C", "C", "C", "C", "C", "C", "C", "C", "C", "C", "C", "C", "C", "C", "C", "C", "C", "C", "C", "C", "C", "C", "C", "C", "C", "C", "C", "C", "C", "C", "C", "C", "C", "C", "C", "C", "C", "C", "C", "C", "C", "C", "C", "C", "C", "C", "C", "C", "C", "C", "C", "C", "C", "C", "C", "C", "C", "C", "C", "C", "C", "Hf", "Hf", "C", "Hf", "Hf", "Si", "Si", "Hf", "Hf", "Si", "Si", "Si", "Si", "Hf", "Hf", "Hf", "Hf", "Si", "Si", "Si", "Si", "Hf", "Hf", "Hf", "Hf", "Si", "Si"], "cartesian_positions_angstrom": [[5.666, 2.303, -15.087], [1.858, 2.303, -15.087], [3.762, 4.21, -14.926], [-0.016, 4.205, -14.879], [3.763, 1.639, -13.77], [1.881, 6.409, -13.716], [-1.914, 6.41, -13.713], [-0.015, 1.749, -13.497], [5.407, 3.13, -12.399], [2.119, 3.132, -12.401], [-0.013, 5.278, -12.243], [3.76, 5.25, -12.158], [3.769, 2.204, -10.586], [1.237, 6.509, -10.582], [-1.259, 6.521, -10.583], [6.283, 2.182, -10.541], [1.25, 2.187, -10.545], [3.763, 6.488, -10.536], [-0.014, 4.377, -10.518], [5.011, 4.369, -10.462], [2.514, 4.373, -10.461], [3.77, 0.722, -10.149], [6.276, 0.711, -10.145], [1.249, 0.715, -10.14], [-0.012, 2.901, -10.073], [5.023, 2.904, -10.03], [2.516, 2.905, -10.031], [-1.282, 5.101, -10.011], [1.251, 5.094, -10.011], [3.766, 5.079, -9.93], [6.274, 0.712, -8.506], [1.249, 0.716, -8.499], [3.764, 0.725, -8.507], [-0.014, 2.91, -8.486], [5.023, 2.908, -8.462], [2.511, 2.902, -8.461], [-1.27, 5.092, -8.456], [1.246, 5.093, -8.46], [3.769, 5.088, -8.422], [-0.017, 1.446, -8.001], [2.505, 1.446, -7.984], [5.021, 1.449, -7.99], [-1.268, 3.632, -7.961], [-0.012, 5.821, -7.96], [1.247, 3.63, -7.966], [2.503, 5.814, -7.948], [3.764, 3.628, -7.944], [-2.525, 5.82, -7.947], [2.506, 1.45, -6.427], [-0.012, 1.45, -6.439], [-1.265, 3.631, -6.418], [5.023, 1.449, -6.435], [2.505, 5.818, -6.415], [-0.009, 5.818, -6.418], [1.249, 3.632, -6.421], [3.768, 3.628, -6.407], [-2.526, 5.82, -6.413], [6.281, 2.174, -5.921], [1.244, 2.176, -5.915], [-0.009, 4.362, -5.906], [3.766, 2.171, -5.907], [1.248, 6.544, -5.909], [-0.012, 0.002, -5.906], [2.509, 0.001, -5.905], [2.506, 4.362, -5.902], [-2.524, 4.362, -5.905], [1.253, 2.176, -4.367], [-1.261, 2.177, -4.374], [3.773, 2.179, -4.363], [-0.005, 4.361, -4.364], [2.516, 4.362, -4.366], [-0.008, 0.004, -4.364], [-2.519, 4.358, -4.368], [5.031, -0.001, -4.369], [2.516, 0.0, -4.364], [5.033, 2.904, -3.853], [3.775, 5.088, -3.852], [6.286, 0.726, -3.846], [-0.005, 2.905, -3.852], [-1.266, 5.087, -3.849], [1.254, 0.723, -3.85], [2.511, 2.908, -3.857], [1.258, 5.086, -3.85], [3.774, 0.727, -3.85], [5.036, 2.907, -2.313], [3.777, 5.088, -2.313], [6.294, 0.727, -2.313], [0.0, 2.907, -2.313], [-1.259, 5.088, -2.313], [1.259, 0.727, -2.313], [2.518, 2.907, -2.313], [1.259, 5.088, -2.313], [3.777, 0.727, -2.313], [-1.259, 3.634, -1.799], [-2.518, 5.814, -1.799], [0.0, 1.454, -1.799], [1.259, 3.634, -1.799], [0.0, 5.814, -1.799], [2.518, 1.454, -1.799], [3.777, 3.634, -1.799], [2.518, 5.814, -1.799], [5.036, 1.454, -1.799], [-1.259, 3.634, -0.257], [-2.518, 5.814, -0.257], [0.0, 1.454, -0.257], [1.259, 3.634, -0.257], [0.0, 5.814, -0.257], [2.518, 1.454, -0.257], [3.777, 3.634, -0.257], [2.518, 5.814, -0.257], [5.036, 1.454, -0.257], [0.0, 4.361, 0.257], [-1.259, 6.541, 0.257], [1.259, 2.18, 0.257], [2.518, 4.361, 0.257], [1.259, 6.541, 0.257], [3.777, 2.18, 0.257], [5.036, 4.361, 0.257], [0.0, 0.0, 0.257], [-1.259, 2.18, 0.257], [0.0, 4.361, 1.799], [-1.259, 6.541, 1.799], [1.259, 2.18, 1.799], [2.518, 4.361, 1.799], [1.259, 6.541, 1.799], [3.777, 2.18, 1.799], [5.036, 4.361, 1.799], [0.0, 0.0, 1.799], [-1.259, 2.18, 1.799], [1.259, 5.088, 2.313], [3.777, 0.727, 2.313], [2.518, 2.907, 2.313], [3.777, 5.088, 2.313], [6.294, 0.727, 2.313], [5.036, 2.907, 2.313], [-1.259, 5.088, 2.313], [1.259, 0.727, 2.313], [0.0, 2.907, 2.313], [1.259, 5.082, 3.849], [3.78, 0.723, 3.858], [2.515, 2.911, 3.854], [3.773, 5.083, 3.846], [6.289, 0.723, 3.849], [5.036, 2.905, 3.852], [-1.262, 5.084, 3.852], [1.256, 0.721, 3.853], [-0.004, 2.904, 3.852], [2.514, 5.81, 4.362], [0.0, 5.805, 4.365], [5.037, 1.456, 4.374], [1.252, 3.632, 4.365], [3.778, 3.633, 4.361], [-0.004, 1.45, 4.362], [2.515, 1.454, 4.368], [-1.26, 3.632, 4.362], [-2.52, 5.807, 4.364], [2.514, 5.812, 5.906], [0.002, 1.456, 5.902], [3.779, 3.635, 5.903], [1.259, 3.634, 5.912], [5.037, 1.454, 5.922], [0.0, 5.802, 5.92], [-1.255, 3.634, 5.908], [2.518, 1.456, 5.92], [-2.512, 5.808, 5.908], [3.779, 6.531, 6.391], [1.254, 2.188, 6.414], [-1.249, 6.537, 6.415], [5.04, 4.356, 6.417], [3.778, 2.192, 6.407], [6.301, 2.188, 6.414], [5.027, -0.005, 6.414], [2.519, 4.359, 6.414], [0.0, 4.347, 6.448], [-3.778, 6.535, 7.936], [1.257, 2.173, 7.976], [-1.25, 2.188, 7.977], [3.777, 2.204, 7.974], [-2.498, 4.366, 7.986], [2.501, 4.365, 7.984], [-1.253, 6.521, 8.011], [1.253, 6.522, 8.012], [0.002, 4.361, 8.05], [6.326, 0.706, 8.363], [1.227, 0.696, 8.37], [3.776, 0.764, 8.482], [3.778, 5.094, 8.486], [5.037, 2.93, 8.49], [2.516, 2.927, 8.489], [-1.264, 5.074, 8.516], [1.267, 5.075, 8.518], [0.008, 2.894, 8.585], [3.775, 5.035, 9.965], [2.117, 1.382, 10.139], [5.441, 1.384, 10.139], [0.001, 2.856, 10.163], [-1.83, 4.36, 10.776], [1.83, 4.357, 10.784], [3.777, 6.293, 11.234], [0.001, 6.214, 11.309], [0.001, 2.196, 12.337], [3.777, 2.142, 12.586], [1.866, 0.234, 12.606], [5.685, 0.235, 12.607], [-1.868, 3.572, 13.703], [1.869, 3.572, 13.705], [3.777, 5.401, 13.874], [-0.0, 5.412, 13.901], [5.661, 1.124, 15.15], [1.888, 1.123, 15.15], [3.775, 2.991, 15.199], [-0.001, 2.972, 15.17], [3.775, 6.258, 16.461], [-0.002, 6.259, 16.476], [-1.88, 4.39, 16.466], [1.876, 4.39, 16.466], [3.775, 2.155, 17.757], [-0.002, 2.16, 17.803], [5.663, 0.281, 17.843], [1.886, 0.282, 17.844]]}, "structure_relaxed_in_r2scan": {"lattice_angstrom": [[7.553, 0.0, 0.0], [-3.777, 6.541, 0.0], [0.026, 1.268, 34.242]], "species": ["Si", "Si", "Hf", "Hf", "Si", "Hf", "Hf", "Si", "Hf", "Hf", "Si", "Si", "C", "C", "C", "C", "C", "C", "C", "C", "C", "C", "C", "C", "C", "C", "C", "C", "C", "C", "C", "C", "C", "C", "C", "C", "C", "C", "C", "C", "C", "C", "C", "C", "C", "C", "C", "C", "C", "C", "C", "C", "C", "C", "C", "C", "C", "C", "C", "C", "C", "C", "C", "C", "C", "C", "C", "C", "C", "C", "C", "C", "C", "C", "C", "C", "C", "C", "C", "C", "C", "C", "C", "C", "C", "C", "C", "C", "C", "C", "C", "C", "C", "C", "C", "C", "C", "C", "C", "C", "C", "C", "C", "C", "C", "C", "C", "C", "C", "C", "C", "C", "C", "C", "C", "C", "C", "C", "C", "C", "C", "C", "C", "C", "C", "C", "C", "C", "C", "C", "C", "C", "C", "C", "C", "C", "C", "C", "C", "C", "C", "C", "C", "C", "C", "C", "C", "C", "C", "C", "C", "C", "C", "C", "C", "C", "C", "C", "C", "C", "C", "C", "C", "C", "C", "C", "C", "C", "C", "C", "C", "C", "C", "C", "C", "C", "C", "C", "C", "C", "C", "C", "C", "C", "C", "C", "C", "C", "C", "C", "C", "C", "C", "Hf", "Hf", "C", "Hf", "Hf", "Si", "Si", "Hf", "Hf", "Si", "Si", "Si", "Si", "Hf", "Hf", "Hf", "Hf", "Si", "Si", "Si", "Si", "Hf", "Hf", "Hf", "Hf", "Si", "Si"], "cartesian_positions_angstrom": [[5.66, 2.353, -15.113], [1.87, 2.356, -15.109], [3.752, 4.218, -14.974], [-0.029, 4.228, -14.946], [3.789, 1.692, -13.666], [1.885, 6.446, -13.759], [-1.848, 6.452, -13.753], [0.009, 1.781, -13.561], [5.479, 3.211, -12.382], [2.072, 3.204, -12.38], [0.018, 5.327, -12.264], [3.766, 5.328, -12.164], [3.777, 2.21, -10.555], [1.243, 6.522, -10.558], [-1.251, 6.524, -10.564], [6.304, 2.173, -10.551], [1.251, 2.18, -10.548], [3.777, 6.481, -10.548], [-0.001, 4.379, -10.529], [5.024, 4.378, -10.451], [2.535, 4.38, -10.45], [3.772, 0.732, -10.13], [6.287, 0.709, -10.134], [1.263, 0.715, -10.138], [-0.0, 2.896, -10.075], [5.031, 2.9, -10.038], [2.525, 2.903, -10.035], [-1.269, 5.102, -10.016], [1.266, 5.099, -10.013], [3.781, 5.075, -9.925], [6.291, 0.717, -8.508], [1.262, 0.722, -8.51], [3.778, 0.727, -8.504], [0.002, 2.908, -8.493], [5.038, 2.908, -8.462], [2.516, 2.905, -8.462], [-1.26, 5.096, -8.464], [1.26, 5.097, -8.462], [3.778, 5.087, -8.424], [-0.003, 1.449, -8.005], [2.52, 1.446, -7.99], [5.037, 1.449, -7.991], [-1.254, 3.634, -7.97], [-0.002, 5.822, -7.969], [1.258, 3.636, -7.971], [2.514, 5.817, -7.954], [3.776, 3.629, -7.945], [-2.513, 5.821, -7.955], [2.516, 1.45, -6.429], [0.002, 1.451, -6.443], [-1.255, 3.633, -6.422], [5.038, 1.45, -6.431], [2.517, 5.82, -6.418], [0.0, 5.819, -6.421], [1.256, 3.632, -6.425], [3.778, 3.629, -6.408], [-2.516, 5.822, -6.417], [6.297, 2.177, -5.921], [1.257, 2.178, -5.917], [0.001, 4.362, -5.911], [3.776, 2.176, -5.913], [1.259, 6.543, -5.909], [-0.0, 0.006, -5.908], [2.518, 0.003, -5.909], [2.514, 4.36, -5.911], [-2.514, 4.362, -5.913], [1.26, 2.178, -4.369], [-1.256, 2.18, -4.371], [3.775, 2.179, -4.368], [-0.0, 4.362, -4.367], [2.52, 4.361, -4.369], [-0.001, 0.001, -4.365], [-2.518, 4.36, -4.371], [5.034, -0.0, -4.367], [2.521, 0.003, -4.367], [5.036, 2.906, -3.858], [3.779, 5.088, -3.854], [6.292, 0.727, -3.855], [0.002, 2.907, -3.856], [-1.261, 5.088, -3.855], [1.26, 0.725, -3.855], [2.518, 2.909, -3.857], [1.261, 5.086, -3.855], [3.779, 0.729, -3.854], [5.036, 2.907, -2.313], [3.777, 5.088, -2.313], [6.294, 0.727, -2.313], [0.0, 2.907, -2.313], [-1.259, 5.088, -2.313], [1.259, 0.727, -2.313], [2.518, 2.907, -2.313], [1.259, 5.088, -2.313], [3.777, 0.727, -2.313], [-1.259, 3.634, -1.799], [-2.518, 5.814, -1.799], [0.0, 1.454, -1.799], [1.259, 3.634, -1.799], [0.0, 5.814, -1.799], [2.518, 1.454, -1.799], [3.777, 3.634, -1.799], [2.518, 5.814, -1.799], [5.036, 1.454, -1.799], [-1.259, 3.634, -0.257], [-2.518, 5.814, -0.257], [0.0, 1.454, -0.257], [1.259, 3.634, -0.257], [0.0, 5.814, -0.257], [2.518, 1.454, -0.257], [3.777, 3.634, -0.257], [2.518, 5.814, -0.257], [5.036, 1.454, -0.257], [0.0, 4.361, 0.257], [-1.259, 6.541, 0.257], [1.259, 2.18, 0.257], [2.518, 4.361, 0.257], [1.259, 6.541, 0.257], [3.777, 2.18, 0.257], [5.036, 4.361, 0.257], [0.0, 0.0, 0.257], [-1.259, 2.18, 0.257], [0.0, 4.361, 1.799], [-1.259, 6.541, 1.799], [1.259, 2.18, 1.799], [2.518, 4.361, 1.799], [1.259, 6.541, 1.799], [3.777, 2.18, 1.799], [5.036, 4.361, 1.799], [0.0, 0.0, 1.799], [-1.259, 2.18, 1.799], [1.259, 5.088, 2.313], [3.777, 0.727, 2.313], [2.518, 2.907, 2.313], [3.777, 5.088, 2.313], [6.294, 0.727, 2.313], [5.036, 2.907, 2.313], [-1.259, 5.088, 2.313], [1.259, 0.727, 2.313], [0.0, 2.907, 2.313], [1.26, 5.088, 3.859], [3.78, 0.726, 3.859], [2.518, 2.909, 3.857], [3.776, 5.089, 3.858], [6.293, 0.726, 3.854], [5.037, 2.907, 3.856], [-1.257, 5.088, 3.86], [1.26, 0.724, 3.855], [-0.0, 2.906, 3.856], [2.516, 5.817, 4.37], [0.001, 5.816, 4.37], [5.038, 1.453, 4.369], [1.257, 3.634, 4.371], [3.778, 3.636, 4.367], [-0.001, 1.45, 4.365], [2.518, 1.452, 4.365], [-1.258, 3.634, 4.373], [-2.515, 5.814, 4.37], [2.519, 5.819, 5.916], [0.003, 1.451, 5.908], [3.78, 3.644, 5.911], [1.264, 3.641, 5.917], [5.044, 1.457, 5.92], [0.002, 5.812, 5.928], [-1.25, 3.646, 5.919], [2.524, 1.462, 5.917], [-2.507, 5.811, 5.916], [3.785, 6.532, 6.408], [1.257, 2.188, 6.412], [-1.247, 6.548, 6.422], [5.042, 4.36, 6.428], [3.784, 2.195, 6.409], [6.305, 2.194, 6.413], [5.029, 0.002, 6.425], [2.519, 4.367, 6.424], [0.009, 4.359, 6.451], [-3.773, 6.527, 7.968], [1.254, 2.188, 7.972], [-1.242, 2.19, 7.974], [3.781, 2.207, 7.983], [-2.498, 4.36, 7.984], [2.508, 4.362, 7.982], [-1.25, 6.53, 8.026], [1.26, 6.533, 8.027], [0.006, 4.371, 8.03], [6.332, 0.699, 8.386], [1.231, 0.699, 8.384], [3.78, 0.772, 8.488], [3.782, 5.069, 8.493], [5.045, 2.926, 8.47], [2.515, 2.928, 8.474], [-1.262, 5.076, 8.536], [1.271, 5.081, 8.532], [0.007, 2.919, 8.551], [3.783, 5.002, 10.002], [2.073, 1.452, 10.152], [5.478, 1.454, 10.146], [0.001, 2.983, 10.167], [-1.774, 4.44, 10.808], [1.769, 4.436, 10.801], [3.768, 6.336, 11.23], [-0.004, 6.302, 11.35], [-0.007, 2.217, 12.42], [3.769, 2.169, 12.641], [1.868, 0.312, 12.694], [5.677, 0.305, 12.679], [-1.886, 3.642, 13.711], [1.868, 3.645, 13.709], [3.77, 5.487, 13.92], [-0.004, 5.489, 13.965], [5.672, 1.189, 15.243], [1.903, 1.196, 15.25], [3.78, 3.064, 15.277], [0.003, 3.042, 15.232], [3.788, 6.307, 16.497], [0.009, 6.324, 16.525], [-1.868, 4.452, 16.51], [1.878, 4.448, 16.511], [3.785, 2.221, 17.887], [0.012, 2.23, 17.878], [5.681, 0.335, 17.942], [1.894, 0.337, 17.945]]}}], "notes_on_the_results": {"notes": ["the search could add or remove atoms at the chemical potentials given, as if from a reservoir, and the interface energy includes what that gained; had the two crystals been their only source, with pure elements left over, the same cells would give 4.14 J/m², or less if those elements reacted in turn"]}, "run_times": ["structure search with the learned potential PET-MAD (220 atoms): 1,204 s on 16 vCPUs (AMD EPYC).", "r²SCAN relaxation in our DFT code (220 atoms): 506 s on 16 vCPUs (Intel Xeon).", "r²SCAN single point in our DFT code (220 atoms): 581 s on 16 vCPUs (AMD EPYC)."]}